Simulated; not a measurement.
{"material": "amorphous Hf₇₀Si₃₀ oxide", "family": "amorphous high-κ oxides", "design": {"base": "Hf", "second": "Si", "second_percent": 30, "third": null, "third_percent": 0, "fourth": null, "fourth_percent": 0, "nitrogen": 0}, "nominal_atomic_percent": {"Hf": 23.33, "O": 66.67, "Si": 10.0}, "method": "One cell of this glass, which learned potentials quenched from the melt and DFT then relaxed. One cell's values scatter about the glass's. Springs kept the hot anions from pairing. So fast a quench leaves more disorder than a real glass has, and the composition may really crystallise or unmix. VASP then calculated the cells in r²SCAN+rVV10 at one k-point, without spin. A cell counts as relaxed if no force is over 0.15 eV/Å. A learned potential proposes how the ions follow a strain or a field, and directions in which it slides are pinned. That can leave one cell's modulus a fifth too high. The moduli are Voigt's averages, an upper bound. Neighbours are counted within 1.32 times the cation's usual distance to its three nearest anions, and their means are over the cations. The mean bond length averages each kind of bond's median. The formation energy is from the elements' crystals and molecules, whose runs had their own cutoff and k-meshes, with no correction. The electrons' responses are plain r²SCAN's. The spectrum is of independent electrons on a finer mesh, with the empty bands raised by HSE06's shift. Tauc's line is fitted where α is 30,000 to 200,000 per cm, and no gap is given where it ends well below the cells' lowest transitions. The index is at 633 nm, from ε∞ in a finite field, with that spectrum's dispersion.", "check_against_measurements": {"summary": "Against measurements on dense films and bulk glasses of oxides and oxynitrides, this method's mean error, and its root-mean-square error in a change, were: density 1% low and 5% (45 cases); Young's modulus 18% low and 21% (29 cases); index 1% high and 3% (34 cases); dielectric constant κ 3% low and 37% (76 cases); Tauc gap 13% low and 23% (31 cases, and 1 with no value). Over amorphous materials of all sorts, they were 1% high and 2% for 50 bond lengths, and 1% high and 13% for 53 coordination numbers. No formation energy or thermal conductivity was compared.", "properties": {"density": {"bar": "met", "least_change_taken_as_resolved": "12%"}, "Young's modulus": {"bar": "missed, with an error in a change of 21% (23% among films), against a bar of 11% and 64% for predicting no change", "least_change_taken_as_resolved": "26%"}, "refractive index": {"bar": "missed, with an error in a change of 4.1% among films, against a bar of 3.5% and 19% for predicting no change", "least_change_taken_as_resolved": "7%"}, "dielectric constant κ": {"bar": "missed, with an error in a change of 37% (45% among films), against a bar of 15% and 90% for predicting no change", "least_change_taken_as_resolved": "57%"}, "Tauc gap": {"bar": "missed, with an error in a change of 23%, against a bar of 9% and 39% for predicting no change", "least_change_taken_as_resolved": "26%"}, "mean bond length": {"bar": "missed, with an error in a change of 2.7% among films, against a bar of 2% and 22% for predicting no change", "least_change_taken_as_resolved": "4%"}, "mean coordination number": {"bar": "missed, with an error in a change of 13% (15% among films), against a bar of 10% and 69% for predicting no change", "least_change_taken_as_resolved": "17%"}}}, "atoms_in_the_cell": {"Hf": 23, "O": 66, "Si": 10}, "density_g_per_cm3": 7.388, "youngs_modulus_gpa": 131.92, "mean_coordination": 5.818, "mean_bond_length_angstrom": 2.006, "formation_energy_ev_per_atom": -3.476, "static_dielectric_constant": 14.475, "refractive_index": 1.931, "tauc_gap_ev": 5.645, "bulk_modulus_gpa": 108.638, "shear_modulus_gpa": 50.832, "electronic_dielectric_constant": 3.637, "hse06_gap_between_levels_at_gamma_ev": 5.668, "failures": [], "structure_from_the_learned_potential": {"cubic_cell_side_angstrom": 10.768, "positions_angstrom": {"Hf": [[0.693, 5.605, 9.177], [5.983, 8.849, 4.393], [6.957, 7.096, 2.215], [3.624, 6.283, 3.907], [9.65, 3.457, 6.247], [0.542, 0.658, 5.509], [9.728, 9.818, 8.484], [1.614, 1.751, 8.492], [1.812, 0.229, 2.556], [4.11, 6.326, 10.342], [4.731, 6.96, 7.249], [3.519, 10.013, 5.791], [6.509, 1.139, 5.678], [1.458, 6.883, 1.865], [2.17, 3.269, 4.085], [2.15, 3.575, 0.658], [6.175, 4.906, 4.977], [8.473, 6.321, 7.033], [5.917, 4.21, 1.485], [4.65, 2.024, 9.92], [9.364, 4.716, 1.604], [4.742, 1.405, 2.872], [9.093, 8.913, 5.256]], "O": [[3.929, 8.573, 0.385], [8.975, 8.59, 9.865], [7.881, 2.1, 6.85], [4.759, 5.599, 8.69], [8.563, 8.288, 7.121], [7.834, 8.121, 3.827], [2.789, 8.335, 6.773], [0.241, 4.464, 4.889], [4.952, 4.344, 3.308], [10.281, 10.003, 3.893], [2.122, 5.679, 0.234], [7.669, 4.13, 0.286], [5.63, 8.695, 2.26], [0.222, 7.341, 0.306], [0.931, 1.765, 3.834], [4.789, 0.049, 9.838], [0.254, 2.198, 6.912], [6.511, 6.405, 6.444], [4.708, 0.88, 6.552], [6.792, 2.081, 3.875], [5.563, 2.184, 1.195], [9.289, 8.98, 1.663], [2.619, 3.348, 6.067], [3.548, 6.997, 2.004], [10.445, 6.082, 2.818], [8.248, 0.397, 8.772], [9.3, 1.945, 4.794], [4.231, 4.118, 0.191], [0.361, 3.787, 1.382], [2.584, 1.845, 10.37], [2.125, 0.454, 6.829], [7.465, 10.183, 5.36], [5.227, 10.736, 4.272], [0.124, 0.278, 1.549], [5.703, 6.72, 3.934], [3.692, 2.426, 8.109], [1.347, 3.777, 9.305], [2.391, 6.805, 8.772], [2.044, 10.372, 4.468], [8.825, 3.063, 2.466], [0.388, 8.241, 8.196], [10.23, 5.178, 7.534], [7.759, 5.579, 8.725], [5.468, 3.257, 6.068], [0.322, 0.383, 9.043], [8.868, 3.113, 8.86], [4.167, 5.694, 5.73], [3.851, 8.51, 3.95], [6.402, 2.333, 9.076], [2.016, 8.875, 2.084], [3.801, 10.534, 2.101], [8.408, 0.497, 2.627], [8.139, 4.691, 5.655], [5.184, 8.799, 6.225], [1.584, 6.833, 4.199], [7.382, 5.169, 2.785], [9.904, 6.932, 5.32], [4.847, 8.129, 8.991], [2.627, 9.5, 9.091], [2.376, 4.877, 2.857], [3.816, 2.069, 4.537], [10.09, 10.222, 6.469], [9.82, 5.068, 10.283], [5.745, 6.161, 0.82], [8.532, 6.728, 0.991], [2.824, 2.177, 2.229]], "Si": [[7.82, 1.893, 8.484], [4.119, 9.376, 9.759], [4.009, 2.511, 6.419], [1.974, 8.299, 8.193], [0.156, 6.044, 4.413], [9.479, 7.937, 0.433], [8.402, 1.91, 3.43], [9.713, 10.344, 2.376], [8.42, 4.479, 9.656], [3.849, 8.755, 2.124]]}}, "structure_relaxed_by_dft": {"cubic_cell_side_angstrom": 10.695, "positions_angstrom": {"Hf": [[0.688, 5.657, 9.124], [5.953, 8.859, 4.349], [6.83, 7.025, 2.214], [3.418, 6.615, 4.117], [9.573, 3.455, 6.284], [0.491, 0.681, 5.424], [9.649, 9.681, 8.42], [1.586, 1.707, 8.427], [1.822, 0.347, 2.496], [4.125, 6.252, 10.221], [4.704, 6.834, 7.18], [3.482, 10.034, 5.692], [6.47, 1.153, 5.704], [1.468, 6.864, 1.858], [2.13, 3.36, 4.093], [2.165, 3.554, 0.561], [6.109, 4.802, 4.821], [8.351, 6.271, 6.986], [5.906, 4.102, 1.405], [4.633, 1.952, 9.847], [9.343, 4.696, 1.623], [4.75, 1.58, 2.917], [9.019, 8.85, 5.223]], "O": [[3.888, 8.504, 0.341], [8.863, 8.442, 9.779], [7.872, 2.092, 6.837], [4.81, 5.469, 8.603], [8.459, 8.239, 7.098], [7.753, 8.046, 3.79], [2.706, 8.24, 6.566], [0.245, 4.484, 4.875], [5.028, 3.804, 3.203], [10.17, 9.955, 3.864], [2.176, 5.691, 0.226], [7.676, 4.028, 0.314], [5.583, 8.678, 2.234], [0.214, 7.234, 0.268], [0.913, 1.832, 3.778], [4.817, 10.692, 9.695], [0.237, 2.172, 6.891], [6.45, 6.332, 6.333], [4.705, 0.837, 6.584], [6.824, 2.08, 3.917], [5.557, 2.089, 1.11], [9.268, 8.904, 1.633], [2.574, 3.408, 6.067], [3.518, 7.05, 2.109], [10.345, 6.101, 2.811], [8.193, 0.341, 8.725], [9.297, 1.864, 4.816], [4.203, 4.042, 0.141], [0.476, 3.908, 1.476], [2.561, 1.76, 10.321], [2.103, 0.474, 6.764], [7.416, 10.104, 5.352], [5.233, 0.064, 4.248], [0.117, 0.336, 1.506], [5.549, 6.635, 3.867], [3.639, 2.388, 8.063], [1.34, 3.775, 9.268], [2.487, 6.697, 8.594], [1.976, 10.348, 4.388], [8.861, 3.058, 2.522], [0.392, 8.006, 8.188], [10.139, 5.146, 7.512], [7.688, 5.477, 8.681], [5.417, 3.187, 5.993], [0.336, 0.293, 8.985], [8.893, 3.038, 8.834], [4.113, 5.588, 5.65], [3.806, 8.658, 3.924], [6.386, 2.339, 9.021], [1.979, 8.892, 2.014], [3.795, 10.57, 2.054], [8.342, 0.505, 2.581], [8.045, 4.6, 5.596], [5.103, 8.695, 6.144], [1.394, 7.032, 4.241], [7.26, 5.095, 2.806], [9.706, 6.85, 5.32], [4.879, 7.999, 8.911], [2.661, 9.379, 8.898], [2.429, 5.081, 3.066], [3.637, 1.939, 4.629], [10.111, 10.057, 6.44], [9.785, 5.018, 10.233], [5.684, 6.077, 0.806], [8.445, 6.642, 1.021], [2.835, 2.307, 2.234]], "Si": [[7.801, 1.853, 8.463], [4.128, 9.266, 9.625], [3.931, 2.476, 6.367], [1.978, 8.174, 8.027], [0.086, 6.055, 4.404], [9.392, 7.832, 0.429], [8.402, 1.884, 3.448], [9.654, 10.288, 2.327], [8.403, 4.405, 9.605], [3.806, 8.802, 2.06]]}}, "run_times": ["melt and quench on the learned potential PET-MAD-S 1.6 (with VASP's single points, to correct its pressure), 6 runs (99 to 102 atoms): 3,940 to 8,646 s each on 4 vCPUs (AMD EPYC, Intel Xeon).", "r²SCAN+rVV10 relaxation in VASP, 6 runs (99 to 102 atoms): 384 to 1,105 s each on 16 vCPUs (AMD EPYC).", "r²SCAN response to a field in VASP, 4 runs (99 to 102 atoms): 1,134 to 2,073 s each on 16 vCPUs (AMD EPYC).", "r²SCAN+rVV10 force constants in VASP, 4 runs (99 to 102 atoms): 495 to 768 s each on 16 vCPUs (AMD EPYC, Intel Xeon).", "r²SCAN+rVV10 elastic constants in VASP, 6 runs (99 to 102 atoms): 846 to 1,437 s each on 16 vCPUs (AMD EPYC).", "HSE06 levels in VASP, 4 runs (99 to 102 atoms): 146 to 284 s each on 16 vCPUs (AMD EPYC, Intel Xeon).", "r²SCAN optical spectrum in VASP, 4 runs (99 to 102 atoms): 409 to 1,078 s each on 16 vCPUs (AMD EPYC, Intel Xeon)."]}